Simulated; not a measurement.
{"formula": "MgTi2FeIr2Al2", "space_group": "P-4m2", "property": "electric field gradients and quadrupole couplings", "method": {"name": "r²SCAN", "program": "dft", "known_error": "These runs use the DFT code's usual PAW data, as the ground state did."}, "notes": ["The gradients are for atoms at rest. Vzz is the tensor's principal value of largest size. A coupling is the size of eQVzz/h, for the isotope's tabulated quadrupole moment Q (Stone, IAEA, INDC(NDS)-0833, 2021). A site's number counts its element's sites in the structure's order.", "Spin–orbit coupling is left out, which can move the gradients at and beside Ir. In our tests it moved some heavy elements' by next to nothing, and Bi's in Bi₂Se₃ by over half.", "The gradients are those of the magnetic state, whose order, uneven filling of the orbitals or slight distortion can give a site a gradient or an asymmetry that the structure's symmetry forbids. Where it makes a site's atoms differ, the largest is given. An NQR line leaves out the hyperfine field of that order, which would split it.", "The remaining notes are on the crystal's structure and ground state.", "r²SCAN puts the magnetic metals Cr, Fe and Co too low in energy beside many of their compounds, so one that has been made can seem unstable, most of all where that element is among its competing phases.", "r²SCAN can give a metal moments that are too large, or that the real one lacks, and can choose the wrong order."], "caution": "Some of these results are doubtful; see the notes after them.", "values": {"sites": {"Mg": {"Vzz_1e21_V_per_m2": 0.19, "asymmetry": 0.0, "isotope": "25Mg", "quadrupole_coupling_size_MHz": 0.921, "highest_NQR_line_MHz": 0.276}, "Ti": {"Vzz_1e21_V_per_m2": -1.62, "asymmetry": 0.79, "isotope": "49Ti", "quadrupole_coupling_size_MHz": 9.7, "highest_NQR_line_MHz": 1.94}, "Fe": {"Vzz_1e21_V_per_m2": -0.16, "asymmetry": 0.0}, "Ir1": {"Vzz_1e21_V_per_m2": 5.9, "asymmetry": 0.0, "Vzz_axis": "along c", "isotope": "191Ir", "quadrupole_coupling_size_MHz": 116, "highest_NQR_line_MHz": 58.2}, "Ir2": {"Vzz_1e21_V_per_m2": -9.01, "asymmetry": 0.0, "Vzz_axis": "along c", "isotope": "191Ir", "quadrupole_coupling_size_MHz": 178, "highest_NQR_line_MHz": 88.9}, "Al": {"Vzz_1e21_V_per_m2": -0.22, "asymmetry": 0.69, "isotope": "27Al", "quadrupole_coupling_size_MHz": 0.79, "highest_NQR_line_MHz": 0.22}}}, "structure": {"cell": {"a": 4.316, "c": 6.178}, "sites": [["Mg", "1a", 0, 0, 0], ["Ti", "2g", 0, 0.5, 0.2642], ["Fe", "1c", 0.5, 0.5, 0.5], ["Ir", "1b", 0.5, 0.5, 0], ["Ir", "1d", 0, 0, 0.5], ["Al", "2g", 0, 0.5, 0.7382]], "relaxed_in": "r²SCAN", "starting_structure": "a calculated one from the Open Quantum Materials Database"}, "ground_state": {"method": "r²SCAN", "program": "dft", "energy_above_hull_meV_per_atom": 51, "magnetic_order": "antiferromagnetic"}, "notes_on_the_results": {"notes": ["By Löwdin's projections in the DFT code, Ir1's d orbitals hold 8.15 electrons, and dxy + dx²−y² − (dxz + dyz)/2 − dz² is +0.06, with z along the axis of Vzz; Ir2's d orbitals hold 8.07 electrons, and dxy + dx²−y² − (dxz + dyz)/2 − dz² is −0.05, with z along the axis of Vzz. These counts move charge from anions to cations, so they compare only between sites with like neighbours, and to about 0.03 electron. A positive imbalance makes Vzz more positive, but uneven p orbitals, which aren't counted, often outweigh it.", "The gradient at Ir1 and Ir2 is less sure than the known error says.", "At Mg, Ti, Fe and Al, a coarser mesh of k-points may change the gradient by up to a quarter, or by 0.04 × 10²¹ V/m² where it is small."]}, "run_times": {"this_property": ["r²SCAN single point with electric field gradients (16 atoms, 864 k-points, spin-polarised): 2.4 min on 16 vCPUs (Intel Xeon).", "r²SCAN single point with electric field gradients on a coarser k-mesh as a check (16 atoms, 392 k-points, spin-polarised): 6.7 min on 4 vCPUs (Intel Xeon).", "r²SCAN single point (16 atoms, 392 k-points, spin-polarised): 1.8 min on 16 vCPUs (Intel Xeon).", "Together these used 94 vCPU-minutes."]}}